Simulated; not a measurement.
{"formula": "SrSn(PO4)2", "space_group": "C2/c", "property": "lattice thermal conductivity", "of": {"temperature_K": 600}, "method": {"name": "the phonons' Boltzmann equation with three-phonon, four-phonon and isotope scattering, and wave-like tunnelling between branches, on forces from r²SCAN", "program": "The DFT code, phono3py 4.13 and FourPhonon 1.3, with our own scripts for the force constants", "known_error": "In our test of r²SCAN near 300 K on 7 crystals with such strongly damped phonons, it was typically a factor of 1.4 from the measured value, and mostly too low."}, "notes": ["The conductivity is a mean over directions, for the perfect lattice as it is at 0 K, whether or not that survives to this temperature.", "The force constants were fitted to the forces in 70 randomly displaced supercells, with Born charges found by perturbation theory with r²SCAN.", "The strongest bonds set the cubic forces' share, which says little of a loosely held atom.", "The carriers' medians are weighted by the heat that each mode carries, and that of the free path needn't be the product of the other two. These medians follow whichever modes still carry the heat, so more scattering can raise them.", "Branches are counted from the lowest at each wavevector.", "The phonons' mesh has 270 wavevectors, and a listed mode's share of the heat is that of all its equivalent wavevectors together. The modes nearest Γ also stand for the longer waves that the mesh misses, so their shares, and those of the lowest frequencies, depend on the mesh. The four-phonon rates are sampled at random, so the lifetime and share of a mode that is scattered mostly that way can be far off.", "Tunnelling between branches is in the conductivity, and is left out of the shares of the heat and of the medians.", "The grains' walls are taken to scatter every phonon. The values by axis within one grain have the bulk crystal's tunnelling.", "An element's sites are numbered in the order in which the structure lists them.", "Wavevectors q are in the reciprocal axes of the conventional cell.", "The values leave out spin–orbit coupling.", "The remaining notes are on the crystal's structure and ground state.", "The gap in r²SCAN is typically 20 to 30% too narrow, by our tests."], "caution": "Some of these results are doubtful; see the notes after them.", "structure": {"cell": {"a": 16.746, "b": 5.24, "c": 8.133, "beta": 115.98}, "sites": [["Sr", "4e", 0, 0.6796, 0.25], ["Sn", "4c", 0.25, 0.25, 0], ["P", "8f", 0.1416, 0.2383, 0.258], ["O", "8f", 0.0513, 0.2801, 0.1012], ["O", "8f", 0.1416, 0.0197, 0.8544], ["O", "8f", 0.1584, 0.459, 0.3983], ["O", "8f", 0.2209, 0.2297, 0.2127]], "relaxed_in": "r²SCAN", "starting_structure": "a measured one from the Crystallography Open Database"}, "values": {"conductivity_W_per_m_K": 1.7, "conductivity_by_axis_W_per_m_K": {"a": 1.3, "b": 2.2, "c": 1.6}, "principal_conductivities_W_per_m_K": [1.3, 1.6, 2.2], "isotopically_pure_conductivity_W_per_m_K": 1.7, "conductivity_in_100_nm_grains_W_per_m_K": 1.5, "conductivity_by_axis_within_one_100_nm_grain_W_per_m_K": {"a": 1.2, "b": 1.9, "c": 1.4}, "frequency_below_which_heat_is_carried_in_100_nm_grains_cm-1": {"50%": 63, "90%": 420}, "percent_of_heat_by_the_lowest_three_branches_in_100_nm_grains": 60, "lattice_thermal_diffusivity_mm2_per_s": 0.63, "isochoric_heat_capacity_MJ_per_m3_K": 2.69, "heat_carriers": {"median_free_path_nm": 10, "median_speed_km_per_s": 2.9, "median_lifetime_ps": 3.2, "percent_of_heat_capacity_that_carries_half_the_heat": 0.55}, "frequency_below_which_heat_is_carried_cm-1": {"50%": 58, "90%": 338}, "percent_of_heat_by_frequency_cm-1": {"0 to 100": 71, "100 to 200": 13, "200 to 300": 5, "300 to 400": 2, "400 to 500": 1, "500 to 600": 1, "600 to 700": 1, "700 to 800": 0, "800 to 900": 0, "900 to 1000": 1, "over 1000": 5}, "percent_of_heat_by_branch": {"1": 21, "2": 24, "3": 21, "4": 2, "5": 2, "6": 2, "7 to 72": 29}, "modes_that_carry_the_most_heat": [{"branch": 3, "at": "q = (0, 1/9, 0)", "equivalent_wavevectors": 2, "frequency_cm-1": 49, "speed_km_per_s": 6.5, "lifetime_ps": 7.1, "percent_of_heat": 4.1}, {"branch": 3, "at": "q = (1/3, 1/9, −1/5)", "equivalent_wavevectors": 4, "frequency_cm-1": 62, "speed_km_per_s": 5.6, "lifetime_ps": 4.6, "percent_of_heat": 3.6}, {"branch": 3, "at": "q = (1/3, 0, −1/5)", "equivalent_wavevectors": 2, "frequency_cm-1": 42, "speed_km_per_s": 4.6, "lifetime_ps": 10, "percent_of_heat": 3.5}, {"branch": 2, "at": "q = (0, 1/9, 0)", "equivalent_wavevectors": 2, "frequency_cm-1": 29, "speed_km_per_s": 4.0, "lifetime_ps": 14, "percent_of_heat": 3.0}, {"branch": 2, "at": "q = (0, 0, 1/5)", "equivalent_wavevectors": 2, "frequency_cm-1": 32, "speed_km_per_s": 3.3, "lifetime_ps": 16, "percent_of_heat": 2.7}, {"branch": 3, "at": "q = (1/3, 0, 0)", "equivalent_wavevectors": 2, "frequency_cm-1": 39, "speed_km_per_s": 5.1, "lifetime_ps": 7.5, "percent_of_heat": 2.7}, {"branch": 2, "at": "q = (1/3, 1/9, 0)", "equivalent_wavevectors": 4, "frequency_cm-1": 34, "speed_km_per_s": 3.0, "lifetime_ps": 11, "percent_of_heat": 2.4}, {"branch": 1, "at": "q = (0, 1/9, 0)", "equivalent_wavevectors": 2, "frequency_cm-1": 22, "speed_km_per_s": 3.1, "lifetime_ps": 18, "percent_of_heat": 2.3}], "heat_capacity_weighted_anharmonic_linewidth_percent_of_frequency": 4.9, "cubic_forces_at_classical_thermal_displacements_percent_of_harmonic": 19, "four_phonon_percent_of_heat_carrying_phonons_scattering": 20, "tunnelling_percent_of_conductivity": 29}, "ground_state": {"method": "r²SCAN", "program": "dft", "energy_above_hull_meV_per_atom": 0, "magnetic_order": "none"}, "notes_on_the_results": {"notes": ["The direction of the lowest principal value lies 1° from a.", "The conductivity would be 20% higher without four-phonon scattering, and unchanged in the relaxation-time approximation.", "Our own correction for the longest sound waves, which phono3py's mesh samples poorly, gives 12% of the conductivity.", "Tunnelling isn't calculated again for the mean values without four-phonon scattering, with one isotope of each element and in grains, but is held at 0.50 W/(m K).", "By the fitted force constants, the lowest optical mode at Γ is 72 cm⁻¹, moving the atoms mostly along b, with 75% of its kinetic energy on Sr and 23% on O (10% on O3); and the lowest mode of the waves that double the cell, at the zone-boundary point q = (1, 0, 0), is 51 cm⁻¹, moving the atoms mostly along c, with 42% of its kinetic energy on Sn, 34% on O (12% on O2 and 11% on O4) and 16% on P.", "At 600 K its phonons are strongly damped. Heat then also shifts their frequencies, which is left out, and can change the value by a third or more.", "A separate calculation of its harmonic spectrum, by frozen waves, found no imaginary mode at its own wavevectors."]}, "run_times": {"this_property": ["Drawing of randomly displaced supercells: 3 s on 4 vCPUs (AMD EPYC).", "r²SCAN single point, 74 runs: from 9 s (96 atoms, 4 k-points) to 50 s (120 atoms, 6 k-points) on 16 vCPUs (AMD EPYC), summing to 20 min.", "r²SCAN DFPT permittivity and Born charges with their ground state (24 atoms, 36 k-points, further k-points of its own for the field's response): 10 s on 16 vCPUs (AMD EPYC).", "phono3py and FourPhonon, phonon Boltzmann transport with three-phonon scattering and randomly sampled four-phonon processes, after a fit of force constants to given forces (24 atoms, 270 three-phonon q-points): 7.3 min on 16 vCPUs (AMD EPYC).", "Together these used 7.3 vCPU-hours."]}}